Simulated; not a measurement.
{"formula": "Sr6Co5O15", "space_group": "C2", "property": "magnetic ordering temperature, exchange couplings and magnons", "method": {"name": "r²SCAN+U (U = 2.3 eV on Co) fit to collinear orders' energies, with a classical Monte Carlo", "program": "The DFT code and UppASD 6.0.2", "known_error": "On oxides and fluorides with a U it was mostly too low, and came within a quarter of the measured ordering temperature for 7 of 9 in our first test but only 1 of 11 in a second, where it gave 0.1 to 2 times the measured one, and it was far too high for a ferromagnetic iodide."}, "notes": ["These values belong to the calculated collinear order, which may well not be the real one, and another order would have others.", "The couplings are from the energies of collinear orders, with the relaxed crystal held. 25 runs were made, in cells of up to 52 atoms. The k-meshes have 16 to 32 points.", "The Curie–Weiss temperature is much rougher than an ordering temperature, and can have the wrong sign where couplings compete.", "A coupling's neighbours are the number of such pairs that an atom of its first site has, on average.", "With the same couplings, quantum spins S would have mean-field and Curie–Weiss temperatures (S + 1)/S times as large as these classical ones.", "With a U the couplings and magnons may still be too strong. Classical spins order too low, which can hide that in the temperature.", "An element's sites are numbered as they come in the structure.", "The remaining notes are on the crystal's structure and ground state.", "In our tests on oxides, the gap in r²SCAN with a U missed measured ones by 0.5 eV on average, and was about as often too wide as too narrow.", "r²SCAN+U can choose the wrong magnetic order, or give one to a crystal that really has none.", "With a U, an order of the d orbitals can distort a crystal far more than it really does."], "caution": "Some of these results are doubtful; see the notes after them.", "structure": {"cell": {"a": 9.965, "b": 9.522, "c": 6.892, "beta": 93.07}, "sites": [["Sr", "2a", 0, 0, 0], ["Sr", "2b", 0, 0.8281, 0.5], ["Sr", "4c", 0.1531, 0.2977, 0.8124], ["Sr", "4c", 0.1815, 0.4616, 0.3574], ["Co", "2a", 0, 0.6371, 0], ["Co", "4c", 0.0984, 0.1423, 0.4009], ["Co", "4c", 0.2036, 0.6413, 0.7998], ["O", "2b", 0, 0.2971, 0.5], ["O", "4c", 0.0409, 0.5371, 0.78], ["O", "4c", 0.077, 0.0639, 0.6544], ["O", "4c", 0.0818, 0.7832, 0.8514], ["O", "4c", 0.1232, 0.23, 0.1557], ["O", "4c", 0.1891, 0.6048, 0.059], ["O", "4c", 0.1931, 0.99, 0.2866], ["O", "4c", 0.2218, 0.7084, 0.5403]], "relaxed_in": "r²SCAN+U (U = 2.3 eV on Co)", "starting_structure": "a calculated one from the Materials Project"}, "values": {"curie_temperature_K": null, "mean_field_temperature_K": null, "curie_weiss_temperature_K": -30, "model_keeps_the_order": null, "magnon_bandwidth_meV": null, "mean_spins_with_what_they_induce_μB": {"Co1": 1.0, "Co3": 1.0}, "chief_couplings": [{"pair": "Co1–Co3", "distance_Å": 2.51, "neighbours": 2, "spins": "opposed", "J_meV": -5.09}, {"pair": "Co1–Co3", "distance_Å": 5.7, "neighbours": 2, "spins": "opposed", "J_meV": -0.17}, {"pair": "Co3–Co3", "distance_Å": 5.03, "neighbours": 1, "spins": "parallel", "J_meV": -0.79}, {"pair": "Co3–Co3", "distance_Å": 5.56, "neighbours": 2, "spins": "parallel", "J_meV": -0.05}, {"pair": "Co3–Co3", "distance_Å": 6.39, "neighbours": 1, "spins": "parallel", "J_meV": -0.09}, {"pair": "Co3–Co3", "distance_Å": 7.39, "neighbours": 1, "spins": "parallel", "J_meV": -0.1}]}, "ground_state": {"method": "r²SCAN+U", "program": "dft", "energy_above_hull_meV_per_atom": 0, "magnetic_order": "ferrimagnetic", "kind_of_order_is_decided_in_this_method": false}, "notes_on_the_results": {"notes": ["They are fitted to E = −Σ J e·e over pairs of unit vectors, so a positive J favours parallel spins. There are 15 couplings, out to 7.4 Å, which take in those of longer bonds. Of the couplings, 9 are too small to tell from none, and taken as none. The fit misses the energies by 0.04 meV per spin, where those energies span 7.1 meV per spin.", "All of one atom's couplings add up to: Co1 +10.5, Co3 +4.19 meV. In such a sum each counts as positive where it favours this order. In the model, parallel spins lie 7.0 meV per spin above this order, with the structure held.", "Cooled in UppASD, the model ends in a spiral or canted state, 0.07 meV per spin below this order. That gain is 2.2% of the cooled state's energy. In that state the Co1–Co3 pairs at 5.70 Å that are opposed in this order have a mean cosine of −0.70, and the Co3–Co3 pairs at 7.39 Å that are parallel in this order have a mean cosine of −1.00. The gain is under twice what the fit misses its own energies by, so it doesn't show which state is really lower.", "In a classical Monte Carlo (UppASD) the cooled state orders at 1.1 K, against 27 K in mean field. Since that state isn't the collinear order that was calculated, neither of its temperatures is given as a value. In a ferrimagnet the Curie–Weiss temperature describes only the susceptibility far above the transition, and says little about the transition itself.", "The remaining notes are on the crystal's structure and ground state.", "The crystal's relaxation began in space group R32 with 26 atoms in the primitive cell, and didn't keep that symmetry.", "One compound that might be among its lowest competing phases, Sr₅Co₄O₁₂ (from the Materials Project, space group P-3c1, with 126 atoms in its primitive cell), went uncalculated, so the energy above the hull may be too low.", "The magnetic order is undecided, since the lowest states are too close to rank with confidence."]}, "run_times": {"this_property": ["r²SCAN+U single point, 25 runs (spin-polarised): from 43 s (26 atoms, 32 k-points) to 4.2 min (52 atoms, 16 k-points) on 16 vCPUs (AMD EPYC), summing to 69 min.", "UppASD, classical Heisenberg Monte Carlo temperature scan with the model's ground state (3 spins and 9 couplings per cell, supercells of some thousands of spins): 15 s on 16 vCPUs (AMD EPYC).", "Together these used 18 vCPU-hours."]}}